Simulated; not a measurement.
{"formula": "C2O2Cl2", "space_group": "Pbca", "property": "Bader charges", "method": {"name": "r²SCAN+rVV10, with Bader's analysis of the density", "program": "our DFT code", "known_error": "In our tests on over 100 crystals, our DFT code's and VASP's mean charges of an element differed by 0.01 e in the median, and by about 0.3 e at most, in perchlorates, where our DFT code's match a calculation with all the electrons."}, "notes": ["A Bader charge is not an oxidation state: in a salt it's usually smaller, and in an alloy it also counts how the atoms share the space.", "Our own script averages the atoms' charges, and gives any maximum of the density on a bond between two like atoms of a non-metal or metalloid to those atoms.", "The remaining notes are on the crystal's structure and ground state.", "In a crystal of molecules, the gap in r²SCAN+rVV10 was typically 35 to 45% narrower than by G₀W₀ in our tests."], "structure": {"cell": {"a": 6.029, "b": 5.856, "c": 11.811}, "sites": [["C", "8c", 0.0213, 0.0684, 0.055], ["O", "8c", 0.1183, 0.2445, 0.0593], ["Cl", "8c", 0.0902, 0.0688, 0.8277]], "relaxed_in": "r²SCAN+rVV10", "starting_structure": "a calculated one from the Materials Cloud three-dimensional crystals database, as copied in the data set Massive Atomic Diversity"}, "values": {"mean_charges_e": {"C": 1.28, "O": -1.14, "Cl": -0.14}, "mean_basin_volumes_Å3": {"C": 5.8, "O": 18.3, "Cl": 27.8}}, "ground_state": {"method": "r²SCAN+rVV10", "program": "our DFT code", "energy_above_hull_meV_per_atom": 167, "magnetic_order": "none"}, "run_times": {"this_property": ["Our DFT code, r²SCAN+rVV10 single point with Bader charges (24 atoms, 100 k-points): 10 s on 16 vCPUs (AMD EPYC)."]}}